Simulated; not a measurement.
{"formula": "La3Pd6Al2", "space_group": "Im-3m", "property": "plasma frequency and Fermi velocity", "method": {"name": "r²SCAN", "program": "The DFT code and BoltzTraP2 26.3.1", "known_error": "In our tests on 28 metals, its plasma frequencies missed the measured ones by 13% in the median and were mostly too high, most of all in the magnets Fe and FeSn, at 1.7 and 2.6 times the measured."}, "notes": ["BoltzTraP2 interpolated the bands from 145 irreducible k-points. The sums over the Fermi surface are at 300 K, without spin–orbit coupling. The plasma frequency is Drude's, unscreened. All electrons are taken to have one mean free path λ, which isn't calculated. Correlations that make electrons heavier are left out.", "These are the figures of the magnetic order that is given, and can change much with that order."], "caution": "The crystal's structure or ground state is in some doubt; see the notes after the results.", "values": {"plasma_frequency_eV": 2.16, "rms_fermi_velocity_1e5_m_per_s": 3.13, "resistivity_times_mean_free_path_1e-16_ohm_m2": 36.0, "spin_polarisation_of_current_percent": 43}, "structure": {"cell": {"a": 9.677}, "sites": [["La", "12e", 0.2957, 0, 0], ["Pd", "24h", 0, 0.3257, 0.3257], ["Al", "8c", 0.25, 0.25, 0.25]], "relaxed_in": "r²SCAN", "starting_structure": "a calculated one from the Alexandria database"}, "ground_state": {"method": "r²SCAN", "program": "dft", "energy_above_hull_meV_per_atom": 35, "magnetic_order": "ferromagnetic"}, "notes_on_the_results": {"notes": ["The mean plasma frequency is 1.83 eV for the majority spin and 1.15 eV for the minority spin, which add in squares. In these sums the two spins have 0.21 and 0.16 states per eV and atom, with root-mean-square velocities of 3.54 and 2.52 × 10⁵ m/s. With one relaxation time, the current's spin polarisation is 43%, in favour of the majority spin.", "The remaining notes are on the crystal's structure and ground state.", "DFT often gives a metal weak moments that the real one lacks, so this one's may not be real."]}, "run_times": {"this_property": ["r²SCAN single point with band energies, 10 runs (22 atoms, 6×6×6 k-mesh, spin-polarised): from 19 s (bands at 16 k-points) to 4.4 min (bands at 160 k-points) on 16 vCPUs, summing to 20 min.", "BoltzTraP2, band interpolation and Boltzmann transport, 4 runs (22 atoms): from 3 s (19 bands, 56 irreducible k-points) to 7 s (19 bands, 29 irreducible k-points) on 4 vCPUs (AMD EPYC), summing to 20 s.", "Together these used 5.3 vCPU-hours."]}}